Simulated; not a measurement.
{"formula": "CoCrWO6", "space_group": "P4_2nm", "property": "orbital make-up of the electronic states", "method": {"name": "r²SCAN+U (U = 2.3 eV on Co, 1 eV on Cr and 3 eV on W), with Löwdin's projections of the states", "program": "our DFT code", "known_error": "In our tests on eleven compounds of Cr to Ni, VASP's U, which acts on other orbitals than our DFT code's, gave the d states 1 to 9 points more of the valence edge, in one made the lowest empty state another band's, and moved the d states' centre up by up to 0.4 eV and the anion's p down by up to 0.6 in the five where those were compared, while another choice of orbitals often changes a share by 10 to 60% of itself."}, "notes": ["Our DFT code projects the states on free atoms' orbitals, made orthogonal by Löwdin's method, and our own script averages over energy, so counts and shares are approximate.", "A shell's centre is the mean energy of the middle 80% of its filled states, over all its element's atoms, and its marks are the means around their 10% and 90% points. Its count includes its share of the bonds, so a formally empty shell has one too.", "What a shell has below the lowest energy that is counted, as in the 2s bands of N, O and F, is left out, so its count can be short.", "Energies are from the valence-band top, and states are counted down to −12 eV. A shell may have gaps between its marks, so its centre is a mean and needn't be a level. Weight in a distant band can pull a mark far out, and the centre too.", "The U lowers the filled states of the shell that it acts on and raises the empty ones, so these figures depend on its size.", "The shares of the highest filled and the lowest empty state are means over any states that are degenerate with them. Those within 0.3 eV can differ, since a flatter band nearby can outweigh that state.", "The rest of the states lies in shells that aren't named, such as most elements' outer s, or in no orbital, as between the atoms. Most metals' empty p shells aren't projected on, so their neighbours' counts and shares take in part of that weight.", "These states are calculated without spin–orbit coupling, which would split W 5d.", "The remaining notes are on the crystal's structure and ground state.", "In our tests on oxides, the gap in r²SCAN with a U missed measured ones by 0.5 eV on average, and was about as often too wide as too narrow.", "r²SCAN+U can choose the wrong magnetic order, or give one to a crystal that really has none."], "structure": {"cell": {"a": 4.535, "c": 8.787}, "sites": [["Co", "2a", 0, 0, 0], ["Cr", "2a", 0, 0, 0.3312], ["W", "2a", 0, 0, 0.6637], ["O", "4c", 0.1922, 0.1922, 0.8307], ["O", "4c", 0.1971, 0.1971, 0.1628], ["O", "4c", 0.2006, 0.2006, 0.5061]], "relaxed_in": "r²SCAN+U (U = 2.3 eV on Co, 1 eV on Cr and 3 eV on W)", "starting_structure": "a calculated one from the Alexandria database"}, "values": {"filled_shells": {"Co 3d": {"electrons_per_atom": 7.1, "centre_eV": -3.19, "lower_mark_eV": -5.9, "upper_mark_eV": -1.3}, "Cr 3d": {"electrons_per_atom": 4.0, "centre_eV": -2.43, "lower_mark_eV": -5.9, "upper_mark_eV": -0.3}, "W 5d": {"electrons_per_atom": 2.9, "centre_eV": -5.41, "lower_mark_eV": -7.0, "upper_mark_eV": -2.5}, "O 2p": {"electrons_per_atom": 4.9, "centre_eV": -3.85, "lower_mark_eV": -6.6, "upper_mark_eV": -1.3}}, "shares_within_0.3_eV_of_the_valence_band_top_percent": {"O 2p": 47, "Cr 3d": 44, "Co 3d": 6, "W 5d": 2, "the rest": 2}, "shares_within_0.3_eV_of_the_conduction_band_bottom_percent": {"Co 3d": 43, "W 5d": 33, "O 2p": 10, "Cr 3d": 9, "the rest": 5}, "shares_of_the_highest_filled_state_percent": {"O 2p": 51, "Cr 3d": 43, "Co 3d": 4, "W 5d": 1, "the rest": 1}, "shares_of_the_lowest_empty_state_percent": {"Co 3d": 46, "W 5d": 35, "Cr 3d": 9, "O 2p": 6, "the rest": 4}}, "ground_state": {"method": "r²SCAN+U", "program": "our DFT code", "energy_above_hull_meV_per_atom": 50, "magnetic_order": "antiferromagnetic"}, "run_times": {"this_property": ["Our DFT code, r²SCAN+U single point with density of states (18 atoms, 108 k-points, 1,008-point k-mesh for the density of states, spin-polarised): 2.5 min on 16 vCPUs (AMD EPYC)."]}}